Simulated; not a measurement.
{"property": "core-level binding energies and their shifts (XPS)", "surface": "bare amorphous Al₂O₃", "species": "CF2 (difluorocarbene), after a reaction on the surface. It is split into CF (bonded to the surface's Al and O) and F (bonded to the surface's Al). Within the adsorbate 1 C–F bond opened. Within the slab 1 Al–O bond opened.", "structure_from": "r²SCAN+rVV10 in our DFT code relaxed it, after a search with a learned potential. That search was for the whole adsorbate and met this product on the way, so other products may lie lower, and the barrier to it wasn't calculated. In that functional it lies at -3.58 eV from the clean slab and the free adsorbate.", "series": ["Core levels of the products of the adsorption of CF2 on bare Al₂O₃, changing its form and face", "Core levels of the products of the adsorption of CF2 on amorphous Al₂O₃, changing how the surface is ended"], "slab": "The slab was cut from a glass that the learned potential PET-MAD-S 1.6 quenched from the melt, and that r²SCAN+rVV10 relaxed to zero stress. Its lower part is held, and carries three split water molecules. That potential placed the water, and annealed the slab, and r²SCAN+rVV10 then chose among several forms. Here its cell has 36 Al, 57 O, 6 H, C and 2 F in all, on 1.11 nm², which makes 0.90 of the added species per nm². This is one patch of 1.1 nm² of one glass, whose sites differ from each other and from other patches'.", "definition": "A binding energy is the energy that takes one electron out of that atom's core shell, with the other electrons relaxed and the nuclei held, as in the main line of an X-ray photoelectron spectrum (XPS). It counts from the clean face's vacuum level, with the substrate's own lines held where they are on the clean face, as spectra are aligned in practice. A measured spectrum counts from the sample's Fermi level, and so lies several eV lower, so it's the distances between the lines here, the substrate's included, that compare with one. A shift is this line less the other, so that a positive one is a higher binding energy. Its initial-state part is the change in the depth of the shell's Kohn–Sham level without a hole, and its final-state part is the rest, which is negative where the hole is better screened. Satellites, multiplets and vibrations are left out.", "method": "Plane-wave PAW DFT in VASP 6.6.1, in r²SCAN, HSE06 and PBEsol, all on that one structure, with a cutoff of 450 eV, real-space projectors, Gaussian smearing of 0.05 eV, the Γ point, and the Coulomb kernel cut off across the vacuum. The PAW files are Al_GW, O, H, C and F. Each energy is the difference of two self-consistent total energies, with and without the hole (ΔSCF). The hole is spherical and has no spin, and the rest of the core is frozen. The runs have no spin. The electron leaves the slab. Our own classical correction turns the thin slab, with a hole in every cell, into a thick solid with one hole. It treats the hole as a charge in a layered dielectric (after Komsa and Pasquarello, Phys. Rev. Lett. 110, 095505, 2013), whose permittivity is the slab's own answer to a field in r²SCAN. With a hole the bands' fillings are held, with few or no empty bands, so VASP's warnings of too few bands and of their order are expected. The energy is minimised until a step gains under 3 meV, or for at most 16 steps (twice, if those still gain over 30), in PBEsol from the ground state's orbitals, and then in each other functional from the last one's. That aims at the state which grows out of the ground state, though where the hole pulls an empty level down, electrons can drift into it. Charges are Bader's, from critic2, and count the hole's own. They're only a rough guide to a shift, since a hole makes its atom's basin swell, and the border between two atoms of one element moves easily. So a species' gain of Bader electrons overstates what the hole draws from the slab, most of all where its atom is bonded to the surface. A bond here is a distance within about 0.4 Å of the sum of two covalent radii.", "scale": "The calculation gives only differences, so each functional is made to match one measured line of each element, which no shift depends on: F 1s at 694.31 eV in HF gas (as given by Beach, 1985); C 1s at 290.84 eV in CH4 gas (as given by Wang and Chong, 2025); Al 2p3/2 at 72.7 eV from the Fermi level in aluminium (as given by Preobrajenski et al., 2021), with HSE06 made to match r²SCAN on AlCl3 gas instead; O 1s at 539.9 eV in H2O gas (as given by Ozaki et al., 2016). ", "known_errors": "Our lab check was on OH, water and small molecules on oxides, half of them on TiO₂. r²SCAN missed 14 measured shifts between two lines of one element in one sample by 0.30 eV on average, or 11% of their mean size (HSE06 by 0.31 eV and PBEsol by 0.29 eV), and by 1.1 at most, and had the right sign in 14 of the 14 of 0.2 eV or more. It missed 4 distances between lines of unlike elements by 0.34 eV on average, or 0.16% (HSE06 by 0.26 eV and PBEsol by 0.53 eV), and by 0.5 at most. That met our own marks. It had no case like this one, with such a species on this sort of substrate, so these values' errors may be larger. The scale of Al is set in a metallic crystal, and carries over to other materials less well. On such scales r²SCAN's binding energies of gases were off from measurements by -0.1 to +0.1 eV for Sn, -1.2 to -0.3 eV for Ti, -1.1 to -0.3 eV for Cr, +0.3 to +0.4 eV for Fe and +0.2 to +0.9 eV for Co (at most 0.3%), and no other element was tested. A distance between such a line and another element's has that error too, and shifts between like compounds should be surer. On the molecules by which we chose the PAW files, r²SCAN's shifts differed on average from those of all-electron PySCF, whose whole core relaxes, by 0.03 eV for F (3%; 8 molecules; 0.01 eV in the final-state part alone), 0.05 eV for C (1%; 10 molecules; 0.03 eV in the final-state part alone), 0.15 eV for Al (6%; 6 molecules; 0.09 eV in the final-state part alone) and 0.03 eV for O (2%; 8 molecules; 0.05 eV in the final-state part alone). In tests on a few insulators and semiconductors, a line moved by 0.03 eV on average and 0.16 at most with the holes twice as far apart, at the same coverage (21 holes, in PBEsol); by 0.03 eV on average and 0.10 at most with a thicker slab (9 holes, in PBEsol); by 0.01 eV on average and 0.08 at most with a finer k-mesh (15 holes, in PBEsol); by 0.03 eV on average and 0.13 at most with a cutoff of 600 eV and exact projectors (9 holes, in r²SCAN). Between our thin slabs of one compound, the distance of the substrate's own lines from each other varies by up to about 0.4 eV (0.7 in SrTiO₃). No shift of a surface species from a free molecule was checked against measurements, and such a one also has the error of the face's vacuum level. The lines are for this coverage, and include the field of the species in the other cells. In three PBEsol tests outside metals, a quarter of the coverage moved a line by 0.14 to 0.37 eV, or 14 to 27% of the species' change to the vacuum level. A line also depends on its structure: bonds 0.02 Å shorter moved one molecule's Hf 4f by 0.22 eV.", "substrate": {"about": "Its own lines are of a hole on one atom near the clean slab's middle, which is only 4 Å under its outermost atoms, moved by their initial-state shifts to the mean of that element's atoms there.", "binding_energy_eV": {"Al 2p3/2": {"r²SCAN": 80.01, "HSE06": 79.96, "PBEsol": 79.77}, "O 1s": {"r²SCAN": 536.87, "HSE06": 536.83, "PBEsol": 536.89}}, "standard_deviation_of_those_atoms'_levels_in_r²SCAN_eV": {"Al": 0.31, "O": 0.49}, "electronic_permittivity_in_the_slab's_middle_in_r²SCAN": 2.8, "change_of_the_vacuum_level_from_the_clean_face's_in_r²SCAN_eV": 0.41}, "lines": [{"line": "F 1s", "atom": "F1", "which_is": "F, bonded to Al of the surface", "atoms_like_it_with_itself": 1, "bond_lengths_ang": {"surface Al": [1.66]}, "height_over_the_clean_face's_outermost_heavy_atom_ang": 1.4, "binding_energy_eV": {"r²SCAN": 690.25, "HSE06": 690.17, "PBEsol": 690.22}, "shifts": [{"from": "free CF2's F bonded to C", "eV": {"r²SCAN": -5.24, "HSE06": -5.29, "PBEsol": -5.31}, "initial-state_part_in_r²SCAN_eV": -4.08, "final-state_part_in_r²SCAN_eV": -1.16}], "in_r²SCAN": {"bader_charge_without_and_with_the_hole_e": [-0.85, 0.01], "species'_gain_of_bader_electrons_with_the_hole": 0.15, "correction_for_the_hole's_images_already_included_eV": 2.98}}, {"line": "C 1s", "atom": "C2", "which_is": "C in CF, bonded to F, and to O and Al of the surface", "atoms_like_it_with_itself": 1, "bond_lengths_ang": {"F": [1.33], "surface O": [1.23], "surface Al": [2.04]}, "height_over_the_clean_face's_outermost_heavy_atom_ang": 0.9, "rerun": "So r²SCAN and HSE06 were run again from r²SCAN's own ground state, which stops sooner, with less of that transfer, and those are the values here. Where a transfer is real, the first value may be the better one. PBEsol's correction for the images takes the new dipole too. At first r²SCAN gave 294.63 eV.", "doubt": "Its energy was slow to settle, probably as electrons drifted into a level that the hole pulls down. So every functional's value may include some or all of that transfer, and a measured line may be split, or lie higher. ", "binding_energy_eV": {"r²SCAN": 295.16, "HSE06": 295.54, "PBEsol": 294.97}, "shifts": [{"from": "free CF2's C bonded to 2 F", "eV": {"r²SCAN": -3.04, "HSE06": -3.02, "PBEsol": -3.14}, "initial-state_part_in_r²SCAN_eV": -0.5, "final-state_part_in_r²SCAN_eV": -2.54}], "in_r²SCAN": {"bader_charge_without_and_with_the_hole_e": [1.14, 0.59], "species'_gain_of_bader_electrons_with_the_hole": 1.06, "correction_for_the_hole's_images_already_included_eV": 2.84}}, {"line": "F 1s", "atom": "F3", "which_is": "F in CF, bonded to C", "atoms_like_it_with_itself": 1, "bond_lengths_ang": {"C": [1.33]}, "height_over_the_clean_face's_outermost_heavy_atom_ang": 2.1, "binding_energy_eV": {"r²SCAN": 693.29, "HSE06": 693.32, "PBEsol": 693.28}, "shifts": [{"from": "free CF2's F bonded to C", "eV": {"r²SCAN": -2.2, "HSE06": -2.14, "PBEsol": -2.25}, "initial-state_part_in_r²SCAN_eV": -0.7, "final-state_part_in_r²SCAN_eV": -1.5}], "in_r²SCAN": {"bader_charge_without_and_with_the_hole_e": [-0.65, 0.07], "species'_gain_of_bader_electrons_with_the_hole": 0.3, "correction_for_the_hole's_images_already_included_eV": 3.04}}, {"line": "Al 2p3/2", "atom": "Al4", "which_is": "surface Al bonded to 2 O, and to F and C of the species", "atoms_like_it_with_itself": 1, "bond_lengths_ang": {"O": [1.7, 1.8], "species F": [1.66], "species C": [2.04]}, "height_over_the_clean_face's_outermost_heavy_atom_ang": 0.1, "binding_energy_eV": {"r²SCAN": 79.49, "HSE06": 79.49, "PBEsol": 79.29}, "shifts": [{"from": "the substrate's own line", "eV": {"r²SCAN": -0.52, "HSE06": -0.48, "PBEsol": -0.48}, "initial-state_part_in_r²SCAN_eV": -0.98, "final-state_part_in_r²SCAN_eV": 0.46}], "in_r²SCAN": {"bader_charge_without_and_with_the_hole_e": [2.45, 2.88], "correction_for_the_hole's_images_already_included_eV": 2.8}}, {"line": "O 1s", "atom": "O5", "which_is": "surface O bonded to Al, and to C of the species", "atoms_like_it_with_itself": 1, "bond_lengths_ang": {"Al": [1.89], "species C": [1.23]}, "height_over_the_clean_face's_outermost_heavy_atom_ang": 0.6, "rerun": "So r²SCAN and HSE06 were run again from r²SCAN's own ground state, which stops sooner, with less of that transfer, and those are the values here. Where a transfer is real, the first value may be the better one. PBEsol's correction for the images takes the new dipole too. At first r²SCAN gave 539.49 eV.", "doubt": "Its energy was slow to settle, probably as electrons drifted into a level that the hole pulls down. So every functional's value may include some or all of that transfer, and a measured line may be split, or lie higher. ", "binding_energy_eV": {"r²SCAN": 539.62, "HSE06": 539.67, "PBEsol": 539.62}, "shifts": [{"from": "the substrate's own line", "eV": {"r²SCAN": 2.75, "HSE06": 2.85, "PBEsol": 2.73}, "initial-state_part_in_r²SCAN_eV": 2.08, "final-state_part_in_r²SCAN_eV": 0.67}], "in_r²SCAN": {"bader_charge_without_and_with_the_hole_e": [-1.3, -0.74], "correction_for_the_hole's_images_already_included_eV": 2.91}}], "agreement_of_the_functionals": {"shifts_whose_sign_they_agree_on": 5, "shifts_whose_sign_they_disagree_on": 0, "their_mean_span": "0.09 eV, or 3% of the shifts' mean size"}, "clean_face's_top_atoms'_binding_energies_in_r²SCAN_eV": ["O bonded to 3 Al, 0.7 Å deep: 536.45", "O bonded to 3 Al, 1.3 Å deep: 537.56", "Al bonded to 4 O, 1.8 Å deep: 80.06", "O bonded to 2 Al, 1.2 Å deep: 535.84", "O bonded to 2 Al, 0.9 Å deep: 536.95", "Al bonded to 5 O, 0.9 Å deep: 79.80", "Al bonded to 5 O, 2.2 Å deep: 80.39", "Al bonded to 3 O, 0.5 Å deep: 79.98"], "structure": {"about": "In Å, with z along the outward normal. The atoms with lines are numbered, and the rest of the species and the slab's nearest atoms follow.", "cell_ang": [[10.363, 0.0, 0.0], [-0.074, 10.699, 0.0], [0.0, 0.0, 23.0]], "atoms": ["F1 0.00 0.00 0.00", "C2 -2.78 0.75 -0.44", "F3 -2.82 1.39 0.73", "Al4 -0.90 0.64 -1.24", "O5 -3.87 0.32 -0.79", "O -0.36 2.06 -1.99", "O -0.80 -0.54 -2.59", "Al -4.32 -0.54 -2.41", "O -5.44 0.92 -2.65", "O -3.19 -1.87 -2.06", "Al 0.87 -0.75 -3.07", "Al 1.16 2.27 -2.74", "O 1.99 0.60 -2.59", "O -3.35 -0.24 -3.90", "O -5.86 -1.51 -2.58", "Al -1.97 -1.44 -3.54"]}, "run_times": ["the ground state of a slab in VASP, in PBEsol and then r²SCAN and then HSE06, with its answer to a field (102 atoms): 491 s on 16 vCPUs (Intel Xeon).", "a core hole of a slab in VASP, in PBEsol and then r²SCAN and then HSE06, 5 runs (102 atoms): 266 to 616 s each on 16 vCPUs (AMD EPYC, Intel Xeon).", "a core hole of a slab in VASP, in r²SCAN and then HSE06, 2 runs (102 atoms): 545 to 598 s each on 16 vCPUs (AMD EPYC, Intel Xeon)."]}